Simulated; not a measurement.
{"formula": "GdSc3(BO3)4", "space_group": "P-1", "property": "refractive index and optical absorption", "method": {"name": "r²SCAN by independent particles, moved to HSE06's gap, without excitons, local fields, phonons or spin–orbit coupling", "program": "dft", "known_error": "We have no test on magnets, and in our tests on 54 other crystals with direct gaps over 1.2 eV, it missed the refractive index measured below the gap by 3% on average."}, "notes": ["In a magnet one shift for all transitions is crude, and those within an ion's own shell, which colour many such crystals, are missing. r²SCAN misplaces the f levels of Gd, so the transitions from or to them are unreliable.", "The onsets share the error of HSE06's gap. In our tests on 19 crystals other than halides to which it gave over 6 eV, HSE06 missed the measured gap, mostly an edge of absorption, by 0.65 eV on average, and was usually too narrow.", "Coordinates of k are in the reciprocal axes of the conventional cell.", "The remaining notes are on the crystal's structure and ground state.", "The gap in r²SCAN is typically 20 to 30% too narrow, by our tests.", "r²SCAN can choose the wrong magnetic order, or give one to a crystal that really has none."], "caution": "The crystal's structure or ground state is in some doubt; see the notes after the results.", "structure": {"cell": {"a": 4.824, "b": 5.928, "c": 7.684, "alpha": 105.29, "beta": 90.21, "gamma": 90.07}, "sites": [["Gd", "1a", 0, 0, 0], ["Sc", "1b", 0, 0, 0.5], ["Sc", "1e", 0.5, 0.5, 0], ["Sc", "1h", 0.5, 0.5, 0.5], ["B", "2i", 0.0029, 0.4916, 0.7451], ["B", "2i", 0.4966, 0.9959, 0.2608], ["O", "2i", 0.1433, 0.3531, 0.5996], ["O", "2i", 0.1528, 0.6216, 0.8901], ["O", "2i", 0.2127, 0.9959, 0.2674], ["O", "2i", 0.2835, 0.494, 0.2513], ["O", "2i", 0.3502, 0.8531, 0.6067], ["O", "2i", 0.377, 0.152, 0.8857]], "relaxed_in": "r²SCAN", "starting_structure": "a guess, made by putting other elements into another crystal's structure, and relaxing or resizing it with learned potentials"}, "values": {"refractive_index_at_long_wavelengths": 1.81, "electronic_permittivity": 3.28, "refractive_index_at_589_nm": 1.83, "refractive_index_at_589_nm_by_polarisation": {"at 29° from b": 1.79, "at 7° from a": 1.85, "at 45° from c": 1.86}, "birefringence_at_long_wavelengths": 0.065, "birefringence_at_589_nm": 0.067, "abbe_number": 53, "onset_of_direct_absorption_at_1_per_μm_eV": 6.32, "onset_above_band_gap_eV": 0.18, "onset_of_direct_absorption_at_10_per_μm_eV": 6.76, "direct_absorption_at_589_nm_per_μm": 0, "efficiency_of_an_ideal_solar_cell_0.5_μm_thick_by_direct_absorption_percent": 0.0}, "ground_state": {"method": "r²SCAN", "program": "dft", "energy_above_hull_meV_per_atom": 19, "magnetic_order": "ferromagnetic", "kind_of_order_is_decided_in_this_method": false}, "notes_on_the_results": {"notes": ["Every transition is moved up by 1.51 eV, which makes the least direct gap 6.14 eV, as in HSE06. That is also its band gap. The calculated cell is nearly 2 copies of a smaller one, whose bands it folds together, so the least direct gap here may be an indirect gap of that smaller cell.", "The transition across r²SCAN's least direct gap, at the zone-boundary point k = (0.5, −0.5, 0) in this cell's folded zone, is weak: its Kane energy 2|p|²/m is 0.26 eV, as a mean over polarisations. That is summed over the 2 transitions within about 0.03 eV of the lowest. The first transition at that point whose mean Kane energy is 1 eV or more lies 1.31 eV higher.", "Some polarisation reaches 1 per μm at 6.24 eV, and at 6.45 eV all of them do, a spread of 0.21 eV. The first polarisation lies at 32° from b and the last at 37° from a, 87° apart.", "Up to 13 eV, the mean ε₂, smoothed by 0.1 eV, has a peak of 4.1 at 10.3 eV.", "The remaining notes are on the crystal's structure and ground state.", "Another structure of this formula, one built by analogy with a form of CeSc₃B₄O₁₂, in space group R32, lies 11 meV per atom below the crystal.", "The magnetic order is undecided, since the lowest states are too close to rank with confidence.", "The gap depends on the order: in r²SCAN and on the same k-points, another state, with opposed spins and no net moment, has a gap that is 0.07 eV wider."]}, "run_times": {"this_property": ["HSE06 single point with band energies (20 atoms, 24 k-points, bands at 6 k-points, spin-polarised): 48 s on 16 vCPUs (Intel Xeon).", "r²SCAN single point with independent-particle optics (20 atoms, 192 k-points, 149 bands, k·p interpolation between the k-points, spin-polarised): 44 s on 16 vCPUs (AMD EPYC).", "r²SCAN single point with independent-particle optics (20 atoms, 192 k-points, 1 k-point for the optics, 61 empty bands, spin-polarised): 2.0 min on 16 vCPUs (Intel Xeon).", "Together these used 57 vCPU-minutes."]}}